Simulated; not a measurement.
{"formula": "RhIr4", "space_group": "R-3m", "property": "electric field gradients and quadrupole couplings", "method": {"name": "r²SCAN", "program": "dft", "known_error": "In our tests on 74 crystals, 83 quadrupole couplings of various elements lay typically 10% from the measured ones, and within 25% four times in five, though small ones can be far off."}, "notes": ["Spin–orbit coupling is left out, which can move the gradients at and beside Ir. In our tests it moved some heavy elements' by next to nothing, and Bi's in Bi₂Se₃ by over half.", "The remaining notes are on the crystal's structure and ground state.", "Another structure of this formula, one from Alexandria in space group I4/m, lies 7 meV per atom below the crystal."], "caution": "Some of these results are doubtful; see the notes after them.", "structure": {"cell": {"a": 2.712, "c": 33.219}, "sites": [["Rh", "3a", 0, 0, 0], ["Ir", "6c", 0, 0, 0.2001], ["Ir", "6c", 0, 0, 0.3999]], "relaxed_in": "r²SCAN", "starting_structure": "a calculated one from the Alexandria database"}, "values": {"sites": null}, "ground_state": {"method": "r²SCAN", "program": "dft", "energy_above_hull_meV_per_atom": 9, "magnetic_order": "none"}, "notes_on_the_results": {"notes": ["The gradients are for atoms at rest. Vzz is the tensor's principal value of largest size, in 10²¹ V/m², and η its asymmetry. C_Q is the size of eQVzz/h, for ¹⁹¹Ir, which has spin 3/2 and Q = +816 mb (Stone, IAEA, INDC(NDS)-0833, 2021). A site's number counts its element's sites in the structure's order. None is given as a value, since a gradient at Ir didn't settle.", "The gradient at Ir1 didn't settle, since its Vzz of about +0.45 changes by 0.12 on a coarser mesh of k-points.", "At Ir2, Vzz = +1.83 along c and η = 0, so ¹⁹¹Ir has C_Q = 36.1 MHz and its NQR line at 18.1 MHz.", "By Löwdin's projections, Ir2's d orbitals hold 7.85 electrons, and dxy + dx²−y² − (dxz + dyz)/2 − dz² is −0.03, with z along the axis of Vzz. These counts move charge from anions to cations, so they compare only between sites with like neighbours, and to about 0.03 electron. A positive imbalance makes Vzz more positive, but uneven p orbitals, which aren't counted, often outweigh it.", "Vzz at other sites: Rh −0.67.", "At another element's site that isn't called unsure, a coarser mesh of k-points may change the gradient by up to a quarter, or by 0.04 × 10²¹ V/m² where it is small."]}, "run_times": {"this_property": ["r²SCAN single point with electric field gradients (5 atoms, 5,400 k-points, 800 eV cutoff): 28 s on 16 vCPUs (AMD EPYC).", "r²SCAN single point with electric field gradients (5 atoms, 2,738 k-points, 800 eV cutoff): 1.7 min on 4 vCPUs (Intel Xeon).", "r²SCAN single point (5 atoms, 1,568 k-points): 17 s on 4 vCPUs (AMD EPYC).", "Together these used 15 vCPU-minutes."]}}